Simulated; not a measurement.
{"formula": "Ba2YGaTe5", "space_group": "Cmc2_1", "property": "Seebeck coefficient against doping and temperature", "of": {"carriers": "electrons"}, "method": {"name": "Boltzmann equation at a constant relaxation time, on HSE06's bands with spin–orbit coupling, as our own script fitted them to its levels and r²SCAN's", "program": "The DFT code and BoltzTraP2 26.3.1", "known_error": "In our tests on 16 doped crystals with gaps under 1 eV in r²SCAN, it missed 66 measured coefficients by 20 μV/K in the median, and nine in ten by under 70. Our checks add no k-points between the lines that a note describes, so a value can occasionally be off by several times what they show, above all where many bands cross near an edge, as in a supercell."}, "notes": ["Each mass is that of one parabolic band with as many electrons and the same conductivity or Seebeck coefficient. Those are of the electrons alone, and count the undoped crystal's own among them.", "While one sign of carrier conducts, the coefficient depends on how the relaxation time changes with energy, and not on its length. The second set of values has scattering in proportion to the density of states, which in doped crystals missed measurements by more, nearly always falling short, and sometimes had the wrong sign.", "Doping only moves the Fermi level in the static crystal's bands, which is crude at 10²¹ per cm³. Phonon drag and polarons are left out, and whether the crystal can be so doped or so heated isn't calculated.", "The remaining notes are on the crystal's structure and ground state.", "Without spin–orbit coupling, a narrow gap in r²SCAN+rVV10 of a compound of Sb, Te, Hg or Tl can be too wide as well as too narrow.", "With spin–orbit coupling a gap in r²SCAN+rVV10 is usually too narrow, so it needn't be nearer the real one than the gap without."], "caution": "Some of these results are doubtful; see the notes after them.", "structure": {"cell": {"a": 4.467, "b": 20.16, "c": 14.149}, "sites": [["Ba", "4a", 0, 0.1215, 0], ["Ba", "4a", 0, 0.1268, 0.3612], ["Y", "4a", 0, 0.204, 0.6625], ["Ga", "4a", 0, 0.4405, 0.2609], ["Te", "4a", 0, 0.0439, 0.653], ["Te", "4a", 0, 0.2969, 0.0175], ["Te", "4a", 0, 0.3126, 0.3168], ["Te", "4a", 0, 0.3518, 0.6795], ["Te", "4a", 0, 0.4984, 0.9207]], "relaxed_in": "r²SCAN+rVV10", "starting_structure": "a measured one from the Crystallography Open Database"}, "values": {"net_doping_per_cm3": [1e+18, 1e+19, 1e+20, 1e+21], "seebeck_coefficient_microvolt_per_K": {"300 K": [-358, -179, -65, null], "600 K": [-469, -277, -113, null], "900 K": [-485, -330, -150, null]}, "seebeck_coefficient_with_scattering_by_density_of_states_microvolt_per_K": {"300 K": [-292, -111, -42, null], "600 K": [-392, -203, -74, null], "900 K": [-437, -264, -105, null]}, "seebeck_coefficient_by_axis_microvolt_per_K": {"a": {"300 K": [-370, -190, -70, null], "600 K": [-482, -289, -121, null], "900 K": [-516, -343, -161, null]}, "b": {"300 K": [-311, -123, null, null], "600 K": [-380, -184, null, null], "900 K": [-44, -223, null, null]}, "c": {"300 K": [-347, -169, -55, null], "600 K": [-452, -260, -96, null], "900 K": [-464, -307, -124, null]}}, "conductivity_over_relaxation_time_1e18_per_ohm_m_s": {"300 K": [0.11, 1.0, 8.2, null], "600 K": [0.092, 0.9, 7.8, null], "900 K": [0.09, 0.81, 7.3, null]}, "conductivity_over_relaxation_time_by_axis_1e18_per_ohm_m_s": {"a": {"300 K": [0.19, 1.9, 18, null], "600 K": [0.18, 1.8, 17, null], "900 K": [0.19, 1.7, 16, null]}, "b": {"300 K": [0.022, 0.18, null, null], "600 K": [0.011, 0.097, null, null], "900 K": [0.0099, 0.059, null, null]}, "c": {"300 K": [0.1, 0.97, 6.7, null], "600 K": [0.082, 0.79, 6.1, null], "900 K": [0.074, 0.65, 5.3, null]}}, "undoped_seebeck_coefficient_microvolt_per_K": {"600 K": -314, "900 K": -238}, "undoped_seebeck_coefficient_with_scattering_by_density_of_states_microvolt_per_K": {"600 K": -509, "900 K": -383}, "undoped_seebeck_coefficient_by_axis_microvolt_per_K": {"a": {"600 K": -584, "900 K": -428}, "b": {"600 K": 639, "900 K": 538}, "c": {"600 K": -366, "900 K": -237}}, "undoped_conductivity_over_relaxation_time_1e18_per_ohm_m_s": {"600 K": 0.0012, "900 K": 0.032}, "undoped_conductivity_over_relaxation_time_by_axis_1e18_per_ohm_m_s": {"a": {"600 K": 0.0019, "900 K": 0.056}, "b": {"600 K": 0.00059, "900 K": 0.014}, "c": {"600 K": 0.00099, "900 K": 0.026}}, "undoped_carriers_of_each_sign_per_cm3": {"600 K": 8800000000000000.0, "900 K": 2.7e+17}, "fermi_level_above_the_conduction_band_bottom_eV": {"300 K": [-0.04, 0.03, 0.17, null], "600 K": [-0.15, -0.02, 0.16, null], "900 K": [-0.27, -0.09, 0.13, null]}, "conductivity_mass_in_electron_masses": {"300 K": [0.27, 0.28, 0.34, null], "600 K": [0.31, 0.31, 0.36, null], "900 K": [0.34, 0.35, 0.39, null]}, "seebeck_mass_in_electron_masses": {"300 K": [0.35, 0.37, 0.47, null], "600 K": [0.41, 0.42, 0.45, null], "900 K": [0.43, 0.43, 0.44, null]}, "highest_power_factor_over_relaxation_time_1e10_W_per_m_K2_s": {"300 K": 4.0, "600 K": 10, "900 K": 17}, "doping_at_that_power_factor_per_cm3": {"300 K": 5e+19, "600 K": 6e+19, "900 K": 9e+19}, "seebeck_coefficient_at_that_power_factor_microvolt_per_K": {"300 K": -96, "600 K": -143, "900 K": -156}, "with_a_coefficient_of_at_least_100_microvolt_per_K": {"highest_power_factor_over_relaxation_time_1e10_W_per_m_K2_s": {"300 K": 4.0}, "doping_at_that_power_factor_per_cm3": {"300 K": 4e+19}, "seebeck_coefficient_at_that_power_factor_microvolt_per_K": {"300 K": -101}}, "gap_of_these_bands_eV": 0.82}, "ground_state": {"method": "r²SCAN+rVV10", "program": "dft", "energy_above_hull_meV_per_atom": 0, "magnetic_order": "none"}, "notes_on_the_results": {"notes": ["The bands are r²SCAN's, corrected by a fit to HSE06's own levels at 36 k-points. Near the edges the fit misses a point that is left out of it by about 1 meV, on average.", "The bands have a gap of 0.82 eV, against a gap of 0.49 eV in r²SCAN with spin–orbit coupling.", "The sums count the calculated bands' states within 1.2 eV of the band edges, with BoltzTraP2's limit on the Fermi function's argument (fd._FD_XMAX) set to 60. For the second set, our script finds the mean squared velocity at each energy in bins of 0.005 meV, on up to eight randomly shifted k-meshes.", "BoltzTraP2 interpolated the bands from 153 k-points that symmetry leaves distinct, and misses further points near the edges by about 3 meV. The crystal's lattice planes lie up to 14.1 Å apart, so each k-point near a band edge was put on a line of 12 across the zone, at right angles to those planes. As a check, the sums were repeated with lines of half as many, and with a Fourier series that is smoother from one line to the next, each time with other random shifts. That changes the given tables of Seebeck coefficients and conductivities by 3% or less, with a coefficient's size taken as at least 86 μV/K and at most 500. The values along an axis are null wherever it conducts under 2% as well as the best, since the fit's errors of a few meV can exceed the bands' own dispersion along it.", "The undoped crystal's own electrons and holes change the coefficient by 10 μV/K or more up to 10¹⁸ per cm³ at 900 K, and the second set's often at heavier doping and lower temperature too. Those values hang on the gap, and on giving electrons and holes the same relaxation time.", "The undoped values hang on the gap, and the coefficient above all on the assumption that electrons and holes have the same relaxation time. At 600 K they hold only for a perfect crystal, since a real one's defects can outnumber so few carriers. At 300 K so few carriers cross the gap that they aren't given.", "A Seebeck coefficient is also null where the Fermi level would lie over 0.5 eV beyond the gap, which wasn't calculated.", "The values without an axis are for grains of all orientations side by side. It can conduct under 5% as well along b as it does at best, so the coefficient there is of little use, and a few carriers of the other sign can set it.", "The highest power factor is sought among the dopings of 10¹⁷ to 10²¹ per cm³ that give the coefficient the carriers' own sign, and leave the Fermi level within 0.5 eV of the gap. At 300 K its coefficient is under 100 μV/K in size, so the carriers' own conduction of heat would leave a poor thermoelectric."]}, "run_times": {"this_property": ["r²SCAN single point (18 atoms, 20 k-points): 29 s on 4 vCPUs (AMD EPYC).", "r²SCAN single point (18 atoms, 81 k-points): 22 s on 16 vCPUs (AMD EPYC).", "r²SCAN single point with band energies, 2 runs (18 atoms, 40 k-points): 23 s (bands at 16 k-points) and 54 s (bands at 66 k-points) on 16 vCPUs (AMD EPYC).", "r²SCAN+SOC single point with band energies, 4 runs (18 atoms, 40 k-points): from 32 s (bands at 6 k-points) to 3.5 min (bands at 49 k-points) on 16 vCPUs, summing to 7.9 min.", "Gaussian-process model of a hybrid's correction to the bands, 3 runs: 1 to 2 s each on 4 vCPUs (Intel Xeon), summing to 5 s.", "HSE06+SOC single point with band energies, 5 runs (18 atoms, 10 k-points, bands at 6 k-points, light settings): 2.9 to 4.2 min each on 32 vCPUs (AMD EPYC), summing to 17 min.", "r²SCAN+SOC single point with band energies, 2 runs (18 atoms, 40 k-points, bands at 33 k-points): 3.6 to 3.7 min each on 16 vCPUs (Intel Xeon).", "BoltzTraP2, band interpolation and Boltzmann transport, 3 runs (18 atoms, 28 bands): from 11 s (129 irreducible k-points) to 14 s (153 irreducible k-points) on 4 vCPUs (AMD EPYC), summing to 36 s.", "Together these used 14 vCPU-hours."]}}